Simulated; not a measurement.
{"material": "amorphous Hf₀.₆La₀.₄O₁.₈ on Ge", "family": "amorphous insulators on silicon, germanium and other cubic channels", "design": {"channel": "Ge", "host": "Hf", "guest": "La", "share": 0.4, "nitrogen": 0}, "what": "one cell of amorphous Hf₀.₆La₀.₄O₁.₈", "formula": "Hf21La14O63", "method": "Quenched from the melt with the learned potential PET-MAD, which also gave the vibrations, and relaxed with its cell in r²SCAN (our DFT code). The gap with vibrations is from one snapshot, so its difference from the gap at rest is noisy. A gap is at Γ. It passes over one filled level for every 20 anions, and up to as many empty ones that are spread over fewer than ten atoms. The optical permittivity is from r²SCAN in VASP.", "check_against_measurements": {"summary": "This method failed its check, against internal photoemission from one group on 12 channels and photoemission from seven groups on silicon. Between channels, a change in the insulator's conduction edge over the channel's valence edge was 0.68 eV off (root mean square), where 0.5 was allowed and predicting no change gives 0.70. A change of insulator was 0.69 eV off for electrons, against 0.64, and 0.87 for holes, against 0.92. Without silica, both were about twice as far off as predicting no change. Against internal photoemission, the conduction edges of insulators other than silica lay 0.5 eV too low on silicon, on average, and 0.5 eV too high on germanium. Barriers for holes were 0.7 eV too high on average, and Al₂O₃'s and HfO₂'s on silicon 0.9 to 2.3 eV too high. Nine of the alloy channels weren't compared, SiGe among them. The channel's gap, which the barrier for electrons subtracts, is unchecked, as are the density, the permittivity and the bonds.", "properties": {}}, "caveats": ["By our own rule, a cell is partly crystallised if its cations' strongest Bragg peak is over half a perfect crystal's. Glassy ones have 0.15 to 0.4 of it, and some lie between.", "The hybrid's gaps of these glasses can miss those of real films by about 2 eV either way. Silica's is 9.9 eV against a measured 8.9 (Afanas'ev and Stesmans, 2000)."], "quench_ps": 13.8, "partly_crystallised": false, "density_g_cm3": 7.865, "optical_permittivity_zz": 4.146, "gap_ev": {"r2scan": 4.252, "hse06": 5.277, "dielectric_dependent_pbe0": 5.954, "dielectric_dependent_pbe0_with_vibrations": 5.612}, "cations": {"Hf": {"anions_around": 5.905, "median_bond_angstrom": 2.084}, "La": {"anions_around": 7.286, "median_bond_angstrom": 2.511}}, "largest_force_left_ev_angstrom": 0.044, "structure_from_learned_potential": {"lattice_angstrom": [[11.201, 0.0, 0.0], [0.0, 11.201, 0.0], [0.0, 0.0, 11.201]], "sites_fractional": [["Hf", 0.8331, 0.6924, 0.1184], ["Hf", 0.3816, 0.3549, 0.0422], ["Hf", 0.7761, 0.9072, 0.6383], ["La", 0.1717, 0.2083, 0.7893], ["La", 0.9227, 0.6176, 0.8155], ["O", 0.8615, 0.1926, 0.4208], ["O", 0.3818, 0.1845, 0.7347], ["Hf", 0.9755, 0.1068, 0.5426], ["O", 0.9814, 0.2819, 0.6306], ["O", 0.1113, 0.5334, 0.8601], ["O", 0.6263, 0.0799, 0.9946], ["O", 0.2469, 0.3616, 0.1621], ["O", 0.974, 0.7921, 0.1744], ["Hf", 0.2482, 0.3626, 0.335], ["O", 0.6439, 0.2017, 0.7806], ["O", 0.0865, 0.0387, 0.0713], ["O", 0.4159, 0.5134, 0.6376], ["O", 0.2084, 0.3871, 0.645], ["La", 0.6308, 0.8554, 0.9563], ["O", 0.8536, 0.0255, 0.0348], ["La", 0.289, 0.9885, 0.0578], ["O", 0.2239, 0.8137, 0.98], ["Hf", 0.0806, 0.4743, 0.0412], ["O", 0.6847, 0.512, 0.5495], ["La", 0.5488, 0.7424, 0.2565], ["O", 0.9538, 0.1306, 0.8496], ["La", 0.1293, 0.6879, 0.279], ["Hf", 0.7739, 0.1154, 0.875], ["O", 0.9943, 0.5737, 0.6131], ["O", 0.6855, 0.5883, 0.1423], ["O", 0.0154, 0.457, 0.213], ["O", 0.8888, 0.4407, 0.4493], ["O", 0.4448, 0.9712, 0.8803], ["O", 0.4499, 0.798, 0.0803], ["O", 0.9382, 0.1864, 0.2035], ["La", 0.8856, 0.9741, 0.2364], ["Hf", 0.8316, 0.6128, 0.4895], ["O", 0.8374, 0.7576, 0.9559], ["O", 0.3202, 0.4085, 0.8823], ["O", 0.4899, 0.7192, 0.4961], ["Hf", 0.9775, 0.1756, 0.033], ["O", 0.954, 0.9243, 0.5886], ["O", 0.1812, 0.5147, 0.4214], ["O", 0.1663, 0.8337, 0.4509], ["Hf", 0.4871, 0.1447, 0.8732], ["Hf", 0.9214, 0.3322, 0.3004], ["La", 0.0073, 0.9071, 0.9214], ["Hf", 0.2103, 0.0056, 0.4418], ["O", 0.3536, 0.6663, 0.8351], ["O", 0.084, 0.307, 0.9767], ["Hf", 0.4514, 0.1048, 0.3164], ["O", 0.06, 0.7838, 0.755], ["O", 0.5517, 0.3027, 0.9917], ["O", 0.1971, 0.5994, 0.0949], ["O", 0.4869, 0.2417, 0.201], ["O", 0.15, 0.0994, 0.588], ["La", 0.7718, 0.3399, 0.6471], ["La", 0.4315, 0.2957, 0.5786], ["O", 0.969, 0.709, 0.4244], ["O", 0.3455, 0.9434, 0.5622], ["O", 0.757, 0.4881, 0.7842], ["O", 0.3357, 0.6781, 0.3162], ["O", 0.6611, 0.1021, 0.2729], ["O", 0.917, 0.5468, 0.0184], ["Hf", 0.6591, 0.2122, 0.1233], ["La", 0.2914, 0.8689, 0.7615], ["Hf", 0.2636, 0.5275, 0.7586], ["O", 0.6331, 0.2912, 0.4884], ["O", 0.4454, 0.5235, 0.0676], ["O", 0.5162, 0.0961, 0.4871], ["O", 0.4045, 0.445, 0.402], ["O", 0.7444, 0.3408, 0.231], ["O", 0.0863, 0.3043, 0.3991], ["O", 0.2929, 0.0286, 0.2775], ["O", 0.3456, 0.1813, 0.9811], ["O", 0.1839, 0.0127, 0.8447], ["O", 0.778, 0.9452, 0.8138], ["Hf", 0.5103, 0.9025, 0.5141], ["Hf", 0.0598, 0.7585, 0.5759], ["Hf", 0.3427, 0.6727, 0.0134], ["La", 0.6611, 0.4864, 0.9728], ["O", 0.7968, 0.2544, 0.0007], ["O", 0.6008, 0.6652, 0.8878], ["O", 0.7007, 0.9392, 0.4726], ["O", 0.495, 0.9252, 0.3316], ["O", 0.7217, 0.832, 0.16], ["O", 0.8031, 0.7254, 0.6334], ["Hf", 0.3434, 0.6066, 0.4802], ["Hf", 0.6982, 0.1242, 0.4523], ["O", 0.2268, 0.6653, 0.6143], ["Hf", 0.0626, 0.4192, 0.5436], ["O", 0.7256, 0.6466, 0.3571], ["La", 0.5873, 0.6395, 0.6879], ["La", 0.6219, 0.4571, 0.3476], ["O", 0.3271, 0.2152, 0.4083], ["O", 0.7962, 0.0993, 0.6166], ["O", 0.0403, 0.0343, 0.3888], ["O", 0.5932, 0.8621, 0.6716]]}, "structure_after_r2scan": {"lattice_angstrom": [[11.036, 0.108, 0.122], [0.108, 11.187, 0.082], [0.122, 0.082, 11.463]], "sites_fractional": [["Hf", 0.8375, 0.6923, 0.1185], ["Hf", 0.3786, 0.3589, 0.0402], ["Hf", 0.7718, 0.9108, 0.642], ["La", 0.1613, 0.2127, 0.7852], ["La", 0.9148, 0.6213, 0.8126], ["O", 0.8616, 0.195, 0.4163], ["O", 0.3813, 0.1863, 0.741], ["Hf", 0.9751, 0.1054, 0.5361], ["O", 0.98, 0.2778, 0.6252], ["O", 0.107, 0.5367, 0.8595], ["O", 0.6245, 0.0832, 0.0014], ["O", 0.2457, 0.3716, 0.165], ["O", 0.9751, 0.7863, 0.1816], ["Hf", 0.2537, 0.36, 0.3335], ["O", 0.6481, 0.2058, 0.7889], ["O", 0.0894, 0.037, 0.0696], ["O", 0.4151, 0.5051, 0.6369], ["O", 0.2026, 0.3872, 0.6472], ["La", 0.636, 0.8574, 0.9614], ["O", 0.8549, 0.0282, 0.0386], ["La", 0.2925, 0.9879, 0.0568], ["O", 0.2256, 0.8194, 0.9671], ["Hf", 0.0772, 0.4789, 0.0376], ["O", 0.6849, 0.5136, 0.5588], ["La", 0.5439, 0.7346, 0.251], ["O", 0.9553, 0.1369, 0.8548], ["La", 0.1294, 0.6762, 0.2815], ["Hf", 0.7747, 0.1178, 0.8858], ["O", 0.9876, 0.5675, 0.6141], ["O", 0.6861, 0.5936, 0.1459], ["O", 0.0076, 0.4709, 0.2098], ["O", 0.8855, 0.4426, 0.4454], ["O", 0.4511, 0.9756, 0.8819], ["O", 0.4437, 0.7965, 0.0773], ["O", 0.9437, 0.1914, 0.2027], ["La", 0.8855, 0.9719, 0.2349], ["Hf", 0.828, 0.6157, 0.4933], ["O", 0.8492, 0.7644, 0.9604], ["O", 0.3171, 0.4117, 0.8835], ["O", 0.4897, 0.713, 0.4971], ["Hf", 0.9798, 0.1777, 0.0362], ["O", 0.9519, 0.9246, 0.587], ["O", 0.1827, 0.5103, 0.4242], ["O", 0.1686, 0.8292, 0.4506], ["Hf", 0.4872, 0.1498, 0.8764], ["Hf", 0.9229, 0.3362, 0.2981], ["La", 0.0151, 0.9078, 0.9173], ["Hf", 0.2122, 0.001, 0.4367], ["O", 0.359, 0.6651, 0.826], ["O", 0.085, 0.3104, 0.9803], ["Hf", 0.4544, 0.099, 0.3132], ["O", 0.0559, 0.7844, 0.7512], ["O", 0.5523, 0.307, 0.9961], ["O", 0.193, 0.606, 0.086], ["O", 0.4828, 0.24, 0.2014], ["O", 0.1504, 0.0971, 0.5793], ["La", 0.7686, 0.3379, 0.6521], ["La", 0.4229, 0.2845, 0.5749], ["O", 0.9711, 0.7062, 0.4293], ["O", 0.3473, 0.9389, 0.5557], ["O", 0.7537, 0.4839, 0.7889], ["O", 0.3389, 0.6671, 0.3187], ["O", 0.6643, 0.1029, 0.2748], ["O", 0.9078, 0.5436, 0.0128], ["Hf", 0.6578, 0.214, 0.1285], ["La", 0.305, 0.8786, 0.7574], ["Hf", 0.2615, 0.5274, 0.7565], ["O", 0.6302, 0.2894, 0.4984], ["O", 0.4444, 0.5262, 0.0579], ["O", 0.5145, 0.0928, 0.4805], ["O", 0.4082, 0.4376, 0.4056], ["O", 0.7416, 0.3426, 0.2325], ["O", 0.0867, 0.3076, 0.393], ["O", 0.2978, 0.0197, 0.2739], ["O", 0.3465, 0.1835, 0.9865], ["O", 0.1866, 0.0179, 0.8364], ["O", 0.7753, 0.9525, 0.8138], ["Hf", 0.5152, 0.8947, 0.5079], ["Hf", 0.0588, 0.759, 0.5756], ["Hf", 0.3415, 0.6747, 0.0026], ["La", 0.6688, 0.4852, 0.9806], ["O", 0.7977, 0.257, 0.0071], ["O", 0.6135, 0.6705, 0.8899], ["O", 0.705, 0.9396, 0.4758], ["O", 0.5044, 0.9188, 0.3305], ["O", 0.7236, 0.8318, 0.1586], ["O", 0.8007, 0.7284, 0.6351], ["Hf", 0.3451, 0.6011, 0.4838], ["Hf", 0.6986, 0.1248, 0.4532], ["O", 0.225, 0.6601, 0.6135], ["Hf", 0.0597, 0.4179, 0.5402], ["O", 0.7205, 0.6471, 0.3637], ["La", 0.5812, 0.6371, 0.6968], ["La", 0.6273, 0.4565, 0.3622], ["O", 0.3229, 0.2066, 0.4029], ["O", 0.7914, 0.101, 0.6108], ["O", 0.0405, 0.0315, 0.3861], ["O", 0.5861, 0.8615, 0.6693]]}, "run_times": ["r²SCAN and HSE06 on the channel's crystal in our DFT code (8 atoms): 44 s on 16 vCPUs (Intel Xeon).", "melt, quench and vibrations of the glass with PET-MAD, 6 runs (98 atoms): 1,473 to 1,861 s each on 4 vCPUs (AMD EPYC).", "r²SCAN relaxation of the glass in our DFT code, 6 runs (98 atoms): 194 to 507 s each on 16 vCPUs (AMD EPYC, Intel Xeon).", "levels of the glass in our DFT code, once with HSE06 and twice with dielectric-dependent PBE0, 6 runs (98 atoms): 481 to 1,260 s each on 16 vCPUs (AMD EPYC, Intel Xeon).", "melt and quench of the insulator on the channel with PET-MAD, 10 runs (216 atoms): 519 to 1,538 s each on 16 vCPUs (AMD EPYC, Intel Xeon).", "r²SCAN relaxation of the stack in our DFT code, 10 runs (216 atoms): 278 to 706 s each on 16 vCPUs (AMD EPYC, Intel Xeon)."]}